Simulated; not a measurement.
{"formula": "Cs2MnNb6Cl18", "space_group": "R-3", "property": "magnetic ground state among collinear orders", "method": {"name": "r²SCAN+U (U = 1.7 eV on Mn)", "program": "dft", "known_error": "On oxides and halides with a U in our tests, it told rightly whether a magnet has a net moment or is an antiferromagnet in 158 of 184, missed measured ordered moments by 0.3 μB on average, and gave an order to 10 of 11 that really have none. Its competing phases and elements may have used any of our builds. Put on one zero, their energies agreed within 0.13 meV per atom in nine of ten, but about one magnetic run in fifty ended in another state."}, "notes": ["The moments are spins alone, and a site's is that within a sphere whose radius is about 0.4 of its atom's shortest bond.", "In our tests on five chlorides and bromides, the gap in r²SCAN with a U was up to 1.5 eV too narrow."], "caution": "Some of these results are doubtful; see the notes after them.", "structure": {"cell": {"a": 9.408, "c": 25.677}, "sites": [["Cs", "6c", 0, 0, 0.2753], ["Mn", "3a", 0, 0, 0], ["Nb", "18f", 0.0466, 0.1986, 0.5465], ["Cl", "18f", 0.0138, 0.2326, 0.9411], ["Cl", "18f", 0.0458, 0.2552, 0.1664], ["Cl", "18f", 0.0541, 0.2341, 0.3906]], "relaxed_in": "r²SCAN+U (U = 1.7 eV on Mn)", "starting_structure": "a guess, made by putting other elements into another crystal's structure, and relaxing or resizing it with learned potentials"}, "values": {"magnetic_order": "ferromagnetic", "kind_of_order_is_decided_in_this_method": false, "net_moment_μB_per_formula_unit": 5.0, "magnetisation_T": 0.089, "site_moments_μB": {"Mn": 4.56}, "list_of_orders": [{"order": "spins opposed in none of the Mn–Mn pairs at 9.41 Å and all at 10.14 Å", "energy_meV_per_magnetic_atom": -0.1}, {"order": "spins opposed in 2/3 of the Mn–Mn pairs at 9.41 Å and 1/3 at 10.14 Å", "energy_meV_per_magnetic_atom": -0.1}, {"order": "spins opposed in 2/3 of the Mn–Mn pairs at 9.41 Å and 2/3 at 10.14 Å", "energy_meV_per_magnetic_atom": 0.0}, {"order": "parallel spins", "energy_meV_per_magnetic_atom": 0}]}, "ground_state": {"method": "r²SCAN+U", "program": "dft", "energy_above_hull_meV_per_atom": 0}, "notes_on_the_results": {"notes": ["By their coarse meshes of k-points, the list's energies can be several meV off.", "The magnetic order is undecided, since the lowest states are too close to rank with confidence. One of them has opposed spins and no net moment, and the values are for another. The spins lie 9.4 Å or more apart and hardly couple, so they would be paramagnetic at all but the lowest temperatures.", "No state is clearly lower than this one, of those found from four collinear starts. The list's distances and energies, per Mn, are from rougher runs with fewer k-points, on the structure relaxed from parallel spins. With the full k-points, and relaxed only where that promised a gain, the best other state lies 0.1 meV per Mn lower. That is so slight that parallel spins are shown by convention."]}}